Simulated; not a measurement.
{"step": "SiH3SiH2* → SiH3* + SiH2*", "face": "PtSi(011)", "about": "Part of a network of reactions for the thermal atomic layer deposition of PtSi on itself. The slab was cut from the crystal at rev-vdW-DF2's lattice (a = 5.657, b = 3.626, c = 5.967 Å), and is 8.2 Å thick, with its lowest 50% of atoms held and Si outermost. In rev-vdW-DF2 it had the lowest surface energy of 37 endings of 9 low-index faces that aren't polar, each in its smallest cell, at chemical potentials midway between those of the film's equilibria with its two neighbouring solids. In rev-vdW-DF2's tests of this slab with Cl, CO and an adatom, a finer k-mesh than the energies' moved an energy of adsorption by up to 0.02 eV (1.4%), and more held layers by 0.11 eV (9.7%), where the percentages are of those energies' mean size.", "method": "Plane-wave PAW DFT in our DFT code. rev-vdW-DF2 made the structures and vibrations, from starts that learned potentials proposed, and r²SCAN+rVV10, optB88-vdW and RPBE are single points on those structures. optB88-vdW is close kin to rev-vdW-DF2, so their agreement shows little, and RPBE has no dispersion, so it binds large fragments too weakly. A star marks what is adsorbed. Each fragment is alone in its cell on a clean face, where a film that grows is crowded and rough. Energies are electronic, with no zero-point energy unless they say so. The slab is Pt48Si48, with its lowest 48 atoms held, in a cell of 1.58 nm² by 25 Å, with a dipole correction. Its k-mesh is 2×2 shifted for structures and 2×2 shifted for energies, which are extrapolated from a Gaussian smearing of 0.2 eV. Each energy had a search for lower electronic states. rev-vdW-DF2's also tested for a magnet, and the other methods have spin only where it found one. Wavenumbers are with the slab held still, so by the reduced mass the stretch of a bond to one of its atoms is too low, by up to about half where that atom is much the lighter. Reactants and products are each at their lowest found, and apart, from runs that aren't among those timed here. Atoms count as bonded within 1.22 times the sum of their covalent radii plus 0.1 Å, and hollows of different stacking aren't told apart.", "search": "The learned potential PET-MAD began 18 scans and 40 guesses with the bonds half made, and refined the lowest, which it also tried at 24 other places. Another learned potential climbed from 32 copies of the lowest tops. DFT tried 2 of the lowest paths, and a lower one may exist. Moves between sites and conformers are taken to be faster than the step. One calculator jumped between all these structures, which is the likely cause of any warning on its trajectory's energy.", "known_errors": ["Against 15 barriers of small molecules on Ru, Rh, Ir and NiAl, derived from measurements (three are those of functionals that match molecular beams, one of them RPBE), the mean absolute error was 0.41 eV (46% of the mean size) in rev-vdW-DF2, 0.50 (55%) in r²SCAN+rVV10, 0.35 (39%) in optB88-vdW and 0.16 (18%) in RPBE. On average rev-vdW-DF2 put the 7 from the gas 0.56 eV (77%) too low, the 5 splittings on the surface 0.29 eV (31%) too low and the 3 recombinations 0.28 eV (22%) too high. In rev-vdW-DF2, 29 differences between them of over 0.2 eV (0.87 on average) were 58% off, and 86% had the right sign. So rev-vdW-DF2 missed our pass mark (0.2 eV and 25%, with differences under 50% off and 85% right in sign). RPBE met it. Trends between faces are barely tested. No measured case had a halogen, a precursor or a large ligand, or was on Mo or a silicide.", "A random 162 steps were searched again on PET-MAD alone, about three times as hard and from another seed. In rev-vdW-DF2 its top was over 0.1 eV lower (about 14% of a typical barrier) in 24, and that much higher in 11. Only 10 of the lower ones were converged saddles that lead to the products, and those were at most 0.5 eV lower.", "As a test of the program alone, VASP made r²SCAN+rVV10 single points on the same structures for 1099 steps of smaller fragments without spin. Its barriers differed from our DFT code's by a mean 0.004 eV (0.6% of their mean size), and by at most 0.03."], "outcome": "The top is a saddle that was converged on DFT's forces, with a negative curvature along its mode. DFT relaxations from its two sides gave the structures before and after it. Those could stop at 0.05 eV/Å, so either may be a shelf and no true minimum.", "top_above_the_reactants_eV": {"rev-vdW-DF2": 0.71, "r²SCAN+rVV10": 0.79, "optB88-vdW": 0.82, "RPBE": 0.89, "range": "0.18 eV, 22% of their mean size (0.11 eV without RPBE)"}, "reaction_energy_eV": {"rev-vdW-DF2": -0.44, "r²SCAN+rVV10": -0.54, "optB88-vdW": -0.37, "RPBE": -0.27, "range": "0.27 eV, 67% of their mean size (0.17 eV without RPBE)", "signs": "agree"}, "rates": {"about": "By transition-state theory, at kT/h over the highest in free energy of the top and the two sides, with no tunnelling, diffusion or count of equivalent paths. Where two fragments meet, a constant is per site, and is to be multiplied by both coverages. The adsorbate's atoms vibrate harmonically on a rigid slab, with imaginary modes and those under 50 cm⁻¹ raised to that, which understates the entropy of what is loosely bound.", "°C": [200, 300, 400], "forward": {"rev-vdW-DF2_zero_point_change_to_the_top_eV": -0.04, "rev-vdW-DF2_prefactor_over_the_top_at_300_°C_per_s": "2.4e+12", "log10_rate_constant_per_s": {"rev-vdW-DF2": [5.1, 6.4, 7.4], "r²SCAN+rVV10": [4.4, 5.8, 6.8], "optB88-vdW": [4.1, 5.5, 6.6], "RPBE": [3.3, 4.9, 6.1], "range": [1.8, 1.5, 1.3], "range_without_RPBE": [1.0, 0.9, 0.8]}}, "backward": {"rev-vdW-DF2_zero_point_change_to_the_top_eV": -0.04, "rev-vdW-DF2_prefactor_over_the_top_at_300_°C_per_s": "6.1e+12", "log10_rate_constant_per_s": {"rev-vdW-DF2": [0.9, 3.0, 4.5], "r²SCAN+rVV10": [-1.1, 1.4, 3.1], "optB88-vdW": [0.5, 2.7, 4.2], "RPBE": [0.8, 2.9, 4.4], "range": [2.0, 1.6, 1.4], "range_without_RPBE": [2.0, 1.6, 1.4]}}}, "in_rev-vdW-DF2": {"apart": {"SiH3SiH2*": "Si to 1 Si", "SiH2*": "Si to 1 Pt and 1 Si", "SiH3*": "Si to 1 Si"}, "along_the_path": {"before": {"eV_against_the_top_on_the_structures_mesh": -0.18, "parting_Si1–Si4_Å": 2.37, "bonded": "Si to 1 Pt"}, "top": {"eV_against_the_top_on_the_structures_mesh": 0.0, "parting_Si1–Si4_Å": 2.64, "bonded": "Si to 1 Pt and 1 Si; Si to 1 Si"}, "after": {"eV_against_the_top_on_the_structures_mesh": -1.19, "parting_Si1–Si4_Å": 4.42, "bonded": "Si to 2 Pt and 1 Si; Si to 1 Si"}}, "at_the_top": {"bonds_to_the_slab_Å": {"Si1–Pt(s)": [2.39], "Si1–Si(s)": [2.75], "Si4–Si(s)": [2.52]}, "own_bonds_Å": {"Si1–H2": 1.5, "Si1–H3": 1.5, "Si1–Si4": 2.64, "Si4–H5": 1.49, "Si4–H6": 1.49, "Si4–H7": 1.51}, "bader_charge_e": 0.41, "bader_charges_e": {"Si1": 1.69, "H2": -0.63, "H3": -0.63, "Si4": 1.83, "H5": -0.62, "H6": -0.63, "H7": -0.61}, "work_function_eV": {"clean": 5.07, "with_it": 4.87}, "d_band_centre_of_the_bonded_atoms_when_clean_eV": -3.52, "largest_move_of_a_slab_atom_Å": 0.13, "wavenumbers_cm-1": "118i 62 75 97 150 244 288 344 388 469 525 580 812 867 898 905 2033 2102 2136 2139 2168", "structure_Å": "Si1 0.00 0.00 1.43; H2 -0.06 -1.44 1.83; H3 0.84 0.74 2.42; Si4 -2.37 0.46 2.50; H5 -3.09 1.76 2.65; H6 -3.27 -0.72 2.65; H7 -1.42 0.42 3.68; Pt(s) 0.05 0.72 -0.85; Si(s) -2.27 0.56 -0.02"}}, "run_times": ["a search for a fragment's poses with the learned potential PET-MAD (103 atoms): 309 s on 16 vCPUs (Intel Xeon).", "a search for a step's saddles with the learned potential PET-MAD (103 atoms): 3,034 s on 16 vCPUs (Intel Xeon).", "rev-vdW-DF2 search for a saddle and its ends in our DFT code, with the learned potential PET-MAD choosing the steps, 3 runs (103 atoms): 290 to 871 s each on 16 vCPUs (AMD EPYC).", "rev-vdW-DF2 relaxation of a slab in our DFT code (96 atoms): 43 s on 16 vCPUs (AMD EPYC).", "rev-vdW-DF2 single point on a slab in our DFT code, with a search for lower electronic states, 3 runs (96 to 103 atoms): 25 to 295 s each on 16 vCPUs (AMD EPYC).", "r²SCAN+rVV10 single point on a slab in our DFT code, with a search for lower electronic states, 2 runs (96 to 103 atoms): 137 to 606 s each on 16 vCPUs (AMD EPYC, Intel Xeon).", "optB88-vdW single point on a slab in our DFT code, with a search for lower electronic states, 2 runs (96 to 103 atoms): 36 to 42 s each on 16 vCPUs (AMD EPYC).", "RPBE single point on a slab in our DFT code, with a search for lower electronic states, 2 runs (96 to 103 atoms): 25 to 44 s each on 16 vCPUs (AMD EPYC, Intel Xeon).", "searches for saddles and their ends with a learned potential, and not DFT (103 atoms): 20 s on one shared H100.", "rev-vdW-DF2 force constants of an adsorbate by finite differences in our DFT code, 2 runs (103 atoms): 316 to 501 s each on 16 vCPUs (AMD EPYC)."]}